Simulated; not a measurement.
{"formula": "Ba2AuGa3Sn4", "space_group": "P-4m2", "property": "Mössbauer parameters", "of": {"nucleus": "197Au"}, "method": {"name": "r²SCAN", "program": "dft", "known_error": "Those of linear gold(I) were 11 to 38% too small, and those of square-planar gold(III) up to 1.9 mm/s off, most of all where the measured one is near zero."}, "notes": ["Spin–orbit coupling is left out, which can move the gradients at and beside Au and Sn. In our tests it moved some heavy elements' by next to nothing, and Bi's in Bi₂Se₃ by over half.", "The line was fitted to shifts from −1.47 to +2.45 mm/s, so one outside that range may be further off.", "The remaining notes are on the crystal's structure and ground state.", "r²SCAN puts grey tin, the reference for Sn, about 0.1 eV per atom too far below white tin, the metal (against the real difference in Mehl et al., arXiv:2010.07168). So a metal's formation energy can be about 0.1 eV too high for each Sn atom, as our fit to measured intermetallics also finds, with a wide scatter. That changes its energy above the hull only where elemental Sn is a competing phase."], "values": {"sites": {"Au": {"isomer_shift_mm_per_s": null, "quadrupole_splitting_mm_per_s": -0.7, "Vzz_1e21_V_per_m2": -6.62, "asymmetry": 0, "Vzz_axis": "along c"}}}, "structure": {"cell": {"a": 5.002, "c": 10.79}, "sites": [["Ba", "2g", 0, 0.5, 0.2374], ["Au", "1a", 0, 0, 0], ["Ga", "1b", 0.5, 0.5, 0], ["Ga", "2g", 0, 0.5, 0.6258], ["Sn", "1c", 0.5, 0.5, 0.5], ["Sn", "1d", 0, 0, 0.5], ["Sn", "2g", 0, 0.5, 0.8776]], "relaxed_in": "r²SCAN", "starting_structure": "a calculated one from the Alexandria database"}, "ground_state": {"method": "r²SCAN", "program": "dft", "energy_above_hull_meV_per_atom": 39, "magnetic_order": "none"}, "notes_on_the_results": {"notes": ["The parameters are for atoms at rest. Velocities are for the γ ray of 77.3 keV. The splitting has the sign of eQVzz, for the ground level's tabulated quadrupole moment Q of +547 mb (Stone, IAEA, INDC(NDS)-0833, 2021).", "At Au the isomer shift comes out as +3.06 mm/s.", "By Löwdin's projections in the DFT code, Au's d orbitals hold 9.66 electrons, and dxy + dx²−y² − (dxz + dyz)/2 − dz² is −0.01, with z along the axis of Vzz. These counts move charge from anions to cations, so they compare only between sites with like neighbours, and to about 0.03 electron. A positive imbalance makes Vzz more positive, but uneven p orbitals, which aren't counted, often outweigh it.", "The isomer shift is against a source in Pt, from the density at the nucleus by a straight line that is fitted to the measured shifts of 12 sites. It misses those by nearly a fifth of their range, so the shift isn't given as a value."]}, "run_times": {"this_property": ["r²SCAN single point with electric field gradients (10 atoms, 1,440 k-points): 1.8 min on 4 vCPUs (Intel Xeon).", "r²SCAN single point with electric field gradients on a coarser k-mesh as a check (10 atoms, 648 k-points): 77 s on 4 vCPUs (Intel Xeon).", "r²SCAN single point (10 atoms, 384 k-points): 54 s on 4 vCPUs (AMD EPYC).", "Together these used 16 vCPU-minutes."]}}